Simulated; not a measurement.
{"formula": "ZrAu2", "space_group": "I4/mmm", "property": "magnetic order and moments", "units": {"net spin moment": "μB per formula unit", "spin moment of Zr": "μB"}, "notes": ["An atom's calculated moment is the spin within a sphere whose radius is about 0.4 of its shortest bond. That isn't what is measured: in an ionic crystal it leaves out part of the ion's spin, a tenth in one test. So no difference from a measured moment is worked out.", "A ground state's magnetic order is among collinear orders.", "A ground state's net spin moment is of the spins alone.", "A ground state's spin moment of Zr is of the spin within an atomic sphere.", "A hybrid's magnetic order is among a few collinear orders from r²SCAN's search.", "The starting structure is a calculated one from the Materials Project, with 3 atoms in the primitive cell.", "Each ground state has the lowest of a few collinear magnetic orders, which needn't be the real crystal's.", "A method without structure_from relaxed the crystal itself. Its time sums all of its runs on this crystal, with any search of magnetic orders. A method with structure_from starts from that ground state, whose runs its time leaves out, and so does one with relaxed_again_from, which then relaxes the crystal by its own method. Runs on elements and free atoms, which many crystals share, are mostly left out too. Machines differ, so like runs' times can differ severalfold. K-points are counted before symmetry."], "calculated": {"the local density approximation": [{"method": "LDA", "program": "our DFT code", "values": {"magnetic order": "none", "net spin moment": 0.0, "spin moment of Zr": 0.0}, "vCPU_hours": 0.072, "longest_run": "Our DFT code, LDA relaxation (3 atoms, 4,000 k-points, 5 steps): 13 s on 4 vCPUs (AMD EPYC)"}], "GGAs": [{"method": "BLYP", "program": "our DFT code", "qualified_as": {"magnetic order": "undecided"}, "values": {"magnetic order": "ferromagnetic", "net spin moment": 0.12, "spin moment of Zr": 0.07}, "vCPU_hours": 0.15, "longest_run": "Our DFT code, BLYP single point (6 atoms, 256 k-points, spin-polarised, light settings): 17 s on 4 vCPUs (AMD EPYC)"}, {"method": "PBE", "program": "VASP 6.6.1", "qualified_as": {"magnetic order": "undecided"}, "values": {"magnetic order": "ferromagnetic", "net spin moment": 0.13, "spin moment of Zr": 0.08}}, {"method": "PBE", "program": "our DFT code", "values": {"magnetic order": "none", "net spin moment": 0.0, "spin moment of Zr": 0.0}, "vCPU_hours": 0.083, "longest_run": "Our DFT code, PBE single point with band energies (3 atoms, 864 k-points, bands at 336 k-points): 17 s on 4 vCPUs (AMD EPYC)"}, {"method": "PBEsol", "program": "our DFT code", "values": {"magnetic order": "none", "net spin moment": 0.0, "spin moment of Zr": 0.0}, "vCPU_hours": 0.076, "longest_run": "Our DFT code, PBEsol relaxation (3 atoms, 4,000 k-points, 5 steps): 12 s on 4 vCPUs (AMD EPYC)"}, {"method": "PBEsol", "program": "VASP 6.6.1", "values": {"magnetic order": "none", "net spin moment": 0.0, "spin moment of Zr": 0.0}}, {"method": "revPBE", "program": "our DFT code", "qualified_as": {"magnetic order": "undecided"}, "values": {"magnetic order": "ferromagnetic", "net spin moment": 0.2, "spin moment of Zr": 0.12}, "vCPU_hours": 0.35, "longest_run": "Our DFT code, revPBE single point (6 atoms, 288 k-points, spin-polarised, light settings): 71 s on 4 vCPUs (AMD EPYC)"}, {"method": "RPBE", "program": "our DFT code", "qualified_as": {"magnetic order": "undecided", "net spin moment": "in its own antiferromagnetic order"}, "values": {"magnetic order": "antiferromagnetic", "net spin moment": 0.0, "spin moment of Zr": 0.16}, "vCPU_hours": 0.21, "longest_run": "Our DFT code, RPBE single point (6 atoms, 1,944 k-points, spin-polarised): 41 s on 4 vCPUs (AMD EPYC)"}], "GGAs with dispersion forces": [{"method": "BEEF-vdW", "program": "VASP 6.6.1", "qualified_as": {"magnetic order": "undecided"}, "values": {"magnetic order": "ferromagnetic", "net spin moment": 0.21, "spin moment of Zr": 0.12}}, {"method": "optB86b-vdW", "program": "VASP 6.6.1", "values": {"magnetic order": "none", "net spin moment": 0.0, "spin moment of Zr": 0.0}}, {"method": "optB88-vdW", "program": "VASP 6.6.1", "values": {"magnetic order": "none", "net spin moment": 0.0, "spin moment of Zr": 0.0}}, {"method": "PBE+D3", "program": "our DFT code", "values": {"magnetic order": "none", "net spin moment": 0.0, "spin moment of Zr": 0.0}, "vCPU_hours": 0.089, "longest_run": "Our DFT code, PBE+D3 single point with band energies (3 atoms, 864 k-points, bands at 348 k-points): 19 s on 4 vCPUs (AMD EPYC)"}, {"method": "rev-vdW-DF2", "program": "VASP 6.6.1", "values": {"magnetic order": "none", "net spin moment": 0.0, "spin moment of Zr": 0.0}}, {"method": "revPBE+D3", "program": "our DFT code", "values": {"magnetic order": "none", "net spin moment": 0.0, "spin moment of Zr": 0.0}, "vCPU_hours": 0.09, "longest_run": "Our DFT code, revPBE+D3 single point with band energies (3 atoms, 864 k-points, bands at 348 k-points): 16 s on 4 vCPUs (AMD EPYC)"}, {"method": "rVV10", "program": "VASP 6.6.1", "qualified_as": {"magnetic order": "undecided"}, "values": {"magnetic order": "ferromagnetic", "net spin moment": 0.19, "spin moment of Zr": 0.11}}, {"method": "vdW-DF-cx", "program": "VASP 6.6.1", "values": {"magnetic order": "none", "net spin moment": 0.0, "spin moment of Zr": 0.0}}, {"method": "vdW-DF2", "program": "VASP 6.6.1", "qualified_as": {"magnetic order": "undecided"}, "values": {"magnetic order": "ferromagnetic", "net spin moment": 0.24, "spin moment of Zr": 0.15}}, {"method": "vdW-DF3-opt2", "program": "VASP 6.6.1", "values": {"magnetic order": "none", "net spin moment": 0.0, "spin moment of Zr": 0.0}}], "meta-GGAs": [{"method": "LAK", "program": "VASP 6.6.1", "qualified_as": {"magnetic order": "undecided"}, "values": {"magnetic order": "ferromagnetic", "net spin moment": 0.37, "spin moment of Zr": 0.23}}, {"method": "MS2", "program": "VASP 6.6.1", "qualified_as": {"magnetic order": "undecided"}, "notes": ["In our tests on magnetic metals, MS2's runs in VASP on one structure settled in states up to 0.17 eV per atom apart."], "values": {"magnetic order": "ferromagnetic", "net spin moment": 0.19, "spin moment of Zr": 0.11}}, {"method": "revTPSS", "program": "VASP 6.6.1", "values": {"magnetic order": "none", "net spin moment": 0.0, "spin moment of Zr": 0.0}}, {"method": "r²SCAN", "program": "our DFT code", "qualified_as": {"magnetic order": "undecided", "net spin moment": "in its own antiferromagnetic order"}, "values": {"magnetic order": "antiferromagnetic", "net spin moment": 0.0, "spin moment of Zr": 0.22}, "vCPU_hours": 0.45, "longest_run": "Our DFT code, r²SCAN single point (12 atoms, 144 k-points, spin-polarised, light settings): 37 s on 16 vCPUs (Intel Xeon)"}, {"method": "r²SCAN", "program": "VASP 6.6.1", "qualified_as": {"magnetic order": "undecided"}, "values": {"magnetic order": "ferromagnetic", "net spin moment": 0.3, "spin moment of Zr": 0.18}}, {"method": "r²SCAN", "program": "ABINIT 10.8.3", "qualified_as": {"magnetic order": "undecided", "net spin moment": "in its own antiferromagnetic order"}, "values": {"magnetic order": "antiferromagnetic", "net spin moment": 0.0, "spin moment of Zr": 0.21}}, {"method": "r²SCAN+D3", "program": "our DFT code", "qualified_as": {"magnetic order": "undecided", "net spin moment": "in its own antiferromagnetic order"}, "values": {"magnetic order": "antiferromagnetic", "net spin moment": 0.0, "spin moment of Zr": 0.21}, "vCPU_hours": 0.33, "longest_run": "Our DFT code, r²SCAN+D3 single point (6 atoms, 288 k-points, spin-polarised, light settings): 19 s on 4 vCPUs (AMD EPYC)"}, {"method": "r²SCAN+D4", "program": "our DFT code", "qualified_as": {"magnetic order": "undecided", "net spin moment": "in its own antiferromagnetic order"}, "values": {"magnetic order": "antiferromagnetic", "net spin moment": 0.0, "spin moment of Zr": 0.21}, "vCPU_hours": 0.39, "longest_run": "Our DFT code, r²SCAN+D4 single point (12 atoms, 144 k-points, spin-polarised, light settings): 36 s on 16 vCPUs (Intel Xeon)"}, {"method": "r²SCAN+rVV10", "program": "our DFT code", "qualified_as": {"magnetic order": "undecided", "net spin moment": "in its own antiferromagnetic order"}, "values": {"magnetic order": "antiferromagnetic", "net spin moment": 0.0, "spin moment of Zr": 0.21}, "vCPU_hours": 0.54, "longest_run": "Our DFT code, r²SCAN+rVV10 relaxation (3 atoms, 4,000 k-points, spin-polarised, 5 steps): 43 s on 16 vCPUs (Intel Xeon)"}, {"method": "SCAN", "program": "VASP 6.6.1", "qualified_as": {"magnetic order": "undecided"}, "values": {"magnetic order": "ferromagnetic", "net spin moment": 0.19, "spin moment of Zr": 0.11}}], "hybrid functionals": [{"method": "B3LYP", "program": "our DFT code", "qualified_as": {"magnetic order": "its energy against the other sort of order wasn't established"}, "values": {"magnetic order": "ferrimagnetic", "net spin moment": 0.03, "spin moment of Zr": 0.23}, "vCPU_hours": 6.8, "longest_run": "Our DFT code, B3LYP relaxation (6 atoms, 216 k-points, spin-polarised, 6 steps): 13 min on 16 vCPUs (AMD EPYC)"}, {"method": "HSE06", "program": "our DFT code", "qualified_as": {"magnetic order": "undecided", "net spin moment": "in its own antiferromagnetic order"}, "values": {"magnetic order": "antiferromagnetic", "net spin moment": 0.0, "spin moment of Zr": 0.24}, "vCPU_hours": 3.7, "longest_run": "Our DFT code, HSE06 relaxation (6 atoms, 216 k-points, spin-polarised, 4 steps): 7.6 min on 16 vCPUs (AMD EPYC)"}, {"method": "HSE06", "program": "VASP 6.6.1", "qualified_as": {"magnetic order": "its energy against the other sort of order wasn't established"}, "values": {"magnetic order": "ferromagnetic", "net spin moment": 0.3, "spin moment of Zr": 0.17}}, {"method": "HSE06+D3", "program": "our DFT code", "qualified_as": {"magnetic order": "undecided", "net spin moment": "in its own antiferromagnetic order"}, "values": {"magnetic order": "antiferromagnetic", "net spin moment": 0.0, "spin moment of Zr": 0.22}, "vCPU_hours": 6.4, "longest_run": "Our DFT code, HSE06+D3 relaxation (6 atoms, 216 k-points, spin-polarised, 6 steps): 13 min on 16 vCPUs (Intel Xeon)"}, {"method": "HSEsol", "program": "our DFT code", "qualified_as": {"magnetic order": "undecided", "net spin moment": "in its own antiferromagnetic order"}, "values": {"magnetic order": "antiferromagnetic", "net spin moment": 0.0, "spin moment of Zr": 0.2}, "vCPU_hours": 5.6, "longest_run": "Our DFT code, HSEsol relaxation (6 atoms, 216 k-points, spin-polarised, 5 steps): 6.4 min on 16 vCPUs (Intel Xeon)"}, {"method": "PBE0", "program": "our DFT code", "qualified_as": {"magnetic order": "undecided", "net spin moment": "in its own antiferromagnetic order"}, "values": {"magnetic order": "antiferromagnetic", "net spin moment": 0.0, "spin moment of Zr": 0.22}, "vCPU_hours": 3.8, "longest_run": "Our DFT code, PBE0 relaxation (6 atoms, 216 k-points, spin-polarised, 4 steps): 5.1 min on 16 vCPUs (Intel Xeon)"}, {"method": "r²SCAN0", "program": "our DFT code", "qualified_as": {"magnetic order": "undecided"}, "notes": ["In a magnetic alloy or element, r²SCAN0 has several states of the d orbitals, and one of lower symmetry may lie below this one. In our tests in HSE06 one did in four of eight such metals, by 0.04 to 0.21 eV per atom. Opposed spins can themselves lower the symmetry and reach such a state, so the difference between the two orders may be off by as much."], "values": {"magnetic order": "ferrimagnetic", "net spin moment": 0.07, "spin moment of Zr": 0.31}, "vCPU_hours": 6.0, "longest_run": "Our DFT code, r²SCAN0 relaxation (6 atoms, 216 k-points, spin-polarised, 5 steps): 9.4 min on 16 vCPUs (Intel Xeon)"}, {"method": "r²SCANh", "program": "our DFT code", "qualified_as": {"magnetic order": "undecided"}, "values": {"magnetic order": "ferrimagnetic", "net spin moment": 0.06, "spin moment of Zr": 0.28}, "vCPU_hours": 3.9, "longest_run": "Our DFT code, r²SCANh relaxation (3 atoms, 432 k-points, spin-polarised, 4 steps): 5.8 min on 16 vCPUs (Intel Xeon)"}]}, "without_a_value": [{"methods": ["AM05 in VASP"], "why": "It gave no result. It stopped with an error."}, {"methods": ["r²SCAN-L in VASP"], "why": "It gave no result. The electrons settled in another state when the bands were calculated."}, {"methods": ["OFR2 in VASP"], "why": "It gave no result. The electrons did not reach self-consistency."}]}